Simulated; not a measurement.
{"material": "Ca₂N on β-Ga₂O₃(100)", "family": "contacts to zinc oxide and gallium oxide", "design": {"semiconductor": "beta-Ga2O3", "face": "(100)", "contact": "Ca2N"}, "name": "Ca₂N on β-Ga₂O₃(100)", "semiconductor": "beta-Ga2O3", "semiconductor_face": "(100)", "contact": "Ca2N", "contact_structure": "relaxed from COD 2200084", "contact_space_group": "R-3m", "spin": "none, so any magnetic order is left out", "terminating_element": null, "segregated_element": null, "method": "Periodic cells of alternating semiconductor and contact, each with two interfaces and its own orientation of the contact, which takes the strain. The learned potential PET-MAD chose each cell's endings and arrangement. The DFT code then relaxed all but the semiconductor's middle in r²SCAN (PAW, 480 eV). A barrier joins r²SCAN's Fermi level to the bulk's HSE06 band edges through the electrostatic potential in that middle. It and the interface energy are means of the cell's two interfaces. The interface energy is against the bulk semiconductor and the strained contact, whose strain energy is the learned potential's, at the chemical potentials given, which are in the middle of any range that is left free, and against the pure element for any added atoms. That with no reservoir has each cell at the potentials that favour it least, of those that the two crystals allow. A relaxation has settled once its forces are under 0.12 eV/Å and the next step promises under 0.03 eV, or once they are under 0.35 eV/Å and two steps have gained under 0.03 eV.", "check_against_measurements": {"summary": "This method failed its comparison with measurements on such contacts. Against published electron barriers of 28 contacts on ZnO and β-Ga₂O₃, it was 0.57 eV off (root mean square), and 0.28 eV too low on average. The difference between two contacts was 0.75 eV off, which is worse than the 0.25 eV of predicting none, as it makes barriers vary with the metal far more than measured ones do. Compounds and interface energies are unchecked. That comparison came before the search was made to favour stoichiometric faces, and a rerun of most of its cases was still worse than predicting none. The calculated gaps of ZnO and β-Ga₂O₃ are only 2.50 and 4.19 eV, against a measured 3.35 (as quoted in Allen's thesis, University of Canterbury, 2008) and 4.88 (as quoted by Mock et al., Physical Review B 96, 245205, 2017), so hole barriers are probably too low. So these values are this method's, and aren't known to be a real contact's.", "properties": {}}, "notes": ["every interface is clean and at 0 K; the search lets the outer 3 to 4 Å of each crystal mix, which for a reactive metal can take up most or all of the contact, as that may be only 11 Å thick", "the search is short and can miss the lowest arrangement, and the barriers have no image lowering or band bending", "the k-mesh is shifted to leave out the zone's centre, so states at a band's very edge aren't sampled; a negative barrier means that the Fermi level lies in the band, and its size is rough", "in choosing the cells, any more or less O than a stoichiometric face has was priced at whichever end of the semiconductor's range of chemical potentials favours it least"], "caution": "Some of these results are doubtful; see the notes after them.", "electron_barrier_eV": 0.03, "hole_barrier_eV": 4.16, "hse06_band_gap_eV": 4.19, "interface_energy_J_per_m2": -2.89, "interface_energy_with_no_reservoir_J_per_m2": -0.82, "values_are": "means over the cells", "cells_without_a_result": 0, "barrier_standard_error_eV": 0.35, "barrier_standard_error_is": "from the difference between a cell's two interfaces", "chemical_potentials_against_the_elements_eV": {"Ga": -2.61, "O": -1.74, "Ca": -0.67, "N": -1.35}, "cells": [{"contact_face": "(01-12)", "contact_strains_percent": [3.1, -6.0], "area_angstrom2": 70.6, "formula": "Ca31Ga67N12O109", "electron_barrier_eV": -0.14, "hole_barrier_eV": 4.32, "interface_energy_J_per_m2": -2.9, "rough_electron_barriers_at_the_semiconductors_upper_and_lower_faces_from_the_field_in_its_middle_eV": [0.01, -0.29], "k_mesh": [4, 4, 1], "largest_force_eV_per_angstrom": 0.062, "relaxation_settled": true, "thickest_mixed_layer_angstrom": 2.9, "contact_atoms": 43, "contact_atoms_over_3.6_angstrom_from_the_semiconductors": 13, "structure_from_the_learned_potential": {"lattice_angstrom": [[3.038, 5.808, 0.0], [-9.115, 5.808, 0.0], [-0.35, 4.842, 39.962]], "species": ["Ca", "Ca", "Ca", "Ca", "N", "N", "Ca", "Ca", "Ca", "O", "N", "Ca", "O", "Ca", "O", "Ga", "O", "Ca", "Ga", "Ca", "O", "O", "O", "Ca", "O", "O", "O", "O", "Ga", "O", "O", "O", "Ga", "O", "Ga", "Ga", "Ga", "Ga", "Ga", "Ga", "O", "O", "O", "O", "O", "O", "O", "O", "Ga", "Ga", "Ga", "Ga", "Ga", "Ga", "Ga", "O", "O", "Ga", "O", "O", "O", "O", "O", "O", "O", "O", "O", "O", "O", "O", "O", "O", "Ga", "Ga", "Ga", "Ga", "Ga", "Ga", "Ga", "Ga", "O", "O", "O", "O", "O", "O", "O", "O", "Ga", "Ga", "Ga", "Ga", "Ga", "Ga", "Ga", "Ga", "O", "O", "O", "O", "O", "O", "O", "O", "O", "O", "O", "O", "O", "O", "O", "O", "Ga", "Ga", "Ga", "Ga", "Ga", "Ga", "Ga", "Ga", "O", "O", "O", "O", "O", "O", "O", "O", "Ga", "Ga", "Ga", "Ga", "Ga", "Ga", "Ga", "Ga", "O", "O", "O", "O", "O", "O", "O", "O", "O", "O", "O", "O", "O", "O", "O", "Ga", "Ga", "O", "Ga", "Ga", "Ga", "Ga", "Ga", "Ga", "O", "O", "O", "O", "O", "O", "O", "O", "Ga", "Ga", "Ga", "Ga", "Ga", "Ga", "Ga", "O", "O", "O", "Ga", "O", "O", "O", "O", "O", "O", "O", "Ga", "Ca", "Ca", "O", "Ca", "Ca", "O", "Ca", "O", "O", "Ca", "Ca", "N", "N", "N", "Ca", "Ca", "Ca", "Ca", "Ca", "Ca", "N", "N", "N", "Ca", "Ca", "Ca", "Ca", "Ca", "Ca", "N", "N", "N"], "cartesian_positions_angstrom": [[-3.699, 3.374, -17.921], [-6.898, 5.491, -17.921], [-0.77, 1.339, -17.728], [-3.544, 8.391, -16.219], [-2.647, 5.159, -16.718], [-5.835, 7.577, -16.579], [-0.621, 6.198, -16.259], [-6.336, 10.11, -16.151], [-4.774, 5.458, -15.845], [-4.223, 2.644, -15.624], [-0.912, 1.03, -15.304], [-1.97, 3.271, -15.233], [-7.186, 4.826, -15.548], [-7.612, 7.139, -15.097], [-0.983, 6.033, -13.852], [-1.355, 7.859, -13.854], [-4.957, 5.74, -13.616], [-1.848, 0.456, -13.195], [-4.824, 7.434, -13.036], [-6.885, 4.497, -13.298], [-3.164, 8.18, -13.552], [-5.96, 8.842, -13.008], [-2.953, 2.92, -13.039], [-2.806, 5.255, -12.729], [-4.374, 7.273, -11.169], [-1.47, 1.58, -11.115], [-4.467, 10.053, -11.065], [1.377, 4.38, -11.167], [-6.222, 8.951, -11.047], [-7.664, 7.502, -11.15], [-1.54, 7.328, -11.099], [-4.557, 4.171, -11.066], [-3.045, 2.809, -10.947], [-1.526, 4.232, -11.038], [-2.981, 8.648, -10.718], [-0.034, 2.946, -10.77], [1.528, 5.856, -9.984], [-7.576, 5.915, -10.105], [-4.56, 5.734, -10.01], [-1.496, 5.799, -9.961], [-6.094, 8.735, -9.101], [-6.084, 5.895, -9.066], [0.04, 0.051, -9.069], [-3.044, 5.862, -9.02], [-3.043, 2.864, -8.998], [0.019, 5.866, -8.995], [-3.033, 8.681, -8.887], [-0.012, 2.908, -8.919], [-4.617, 8.737, -7.913], [-4.525, 2.911, -7.845], [-7.56, 8.728, -7.906], [-1.552, 2.917, -7.861], [-6.062, 11.568, -7.046], [-6.084, 5.751, -7.047], [-3.046, 5.765, -7.031], [-4.565, 10.351, -7.081], [-1.531, 4.546, -7.063], [0.009, 5.727, -7.014], [-4.556, 4.556, -7.082], [1.546, 4.541, -7.084], [-4.584, 7.159, -6.951], [-7.58, 7.153, -6.952], [-1.508, 7.135, -6.918], [-1.515, 1.329, -6.933], [-3.047, 5.96, -5.089], [0.006, 5.953, -5.084], [-6.08, 5.954, -5.096], [0.007, 0.151, -5.094], [-3.038, 8.578, -4.931], [-3.038, 2.77, -4.931], [-6.076, 8.578, -4.931], [0.0, 2.77, -4.931], [-1.519, 7.369, -4.864], [-1.519, 1.561, -4.864], [-4.557, 7.369, -4.864], [-7.596, 7.369, -4.864], [-3.038, 4.38, -4.054], [0.0, 4.38, -4.054], [-6.076, 4.38, -4.054], [-6.076, 10.188, -4.054], [-1.519, 4.423, -3.02], [1.519, 4.423, -3.02], [-4.557, 4.423, -3.02], [-4.557, 10.231, -3.02], [-1.519, 7.234, -2.931], [-1.519, 1.426, -2.931], [-4.557, 7.234, -2.931], [-7.596, 7.234, -2.931], [0.0, 7.276, -1.897], [0.0, 1.469, -1.897], [-3.038, 7.276, -1.897], [-6.076, 7.276, -1.897], [-1.519, 4.288, -1.087], [1.519, 4.288, -1.087], [-4.557, 4.288, -1.087], [-4.557, 10.096, -1.087], [0.0, 3.079, -1.02], [-6.076, 8.886, -1.02], [-3.038, 3.079, -1.02], [-3.038, 8.886, -1.02], [0.0, 5.69, -0.913], [-6.076, 11.498, -0.913], [-3.038, 5.69, -0.913], [-6.076, 5.69, -0.913], [-1.519, 4.504, 0.913], [1.519, 4.504, 0.913], [-4.557, 4.504, 0.913], [-4.557, 10.312, 0.913], [-1.519, 7.116, 1.02], [-1.519, 1.308, 1.02], [-4.557, 7.116, 1.02], [-7.596, 7.116, 1.02], [0.0, 5.907, 1.087], [0.0, 0.099, 1.087], [-3.038, 5.907, 1.087], [-6.076, 5.907, 1.087], [-1.519, 2.918, 1.897], [1.519, 2.918, 1.897], [-4.557, 2.918, 1.897], [-4.557, 8.726, 1.897], [0.0, 2.961, 2.931], [-6.076, 8.769, 2.931], [-3.038, 2.961, 2.931], [-3.038, 8.769, 2.931], [0.0, 5.772, 3.02], [-6.076, 11.58, 3.02], [-3.038, 5.772, 3.02], [-6.076, 5.772, 3.02], [1.519, 5.814, 4.054], [-7.596, 5.814, 4.054], [-1.519, 5.814, 4.054], [-4.557, 5.814, 4.054], [0.0, 2.826, 4.864], [-6.076, 8.634, 4.864], [-3.038, 2.826, 4.864], [-3.038, 8.634, 4.864], [-7.596, 7.424, 4.931], [-4.557, 7.424, 4.931], [-1.519, 1.616, 4.931], [-1.519, 7.424, 4.931], [1.538, 4.231, 5.078], [-4.558, 10.045, 5.092], [-1.52, 4.232, 5.069], [-4.576, 4.243, 5.084], [-3.044, 3.071, 6.883], [0.016, 3.037, 6.91], [-3.046, 8.857, 6.925], [-6.083, 8.834, 6.958], [-0.001, 5.63, 6.962], [-3.045, 5.65, 7.032], [-6.065, 11.442, 7.057], [-1.517, 4.439, 7.025], [-4.57, 4.462, 7.038], [-6.086, 5.661, 7.114], [1.524, 4.428, 7.042], [-4.558, 10.242, 7.057], [-0.01, 7.26, 7.734], [0.057, 1.456, 7.863], [-3.067, 7.266, 7.855], [-6.102, 7.28, 7.97], [-1.544, 1.495, 8.81], [-1.496, 7.294, 8.859], [-4.536, 7.282, 9.001], [-1.494, 4.353, 9.007], [-4.533, 4.303, 9.029], [-7.623, 7.28, 9.057], [1.477, 4.351, 9.03], [-4.561, 10.103, 9.05], [-6.065, 4.384, 10.011], [-3.005, 4.338, 10.018], [-6.106, 10.156, 10.028], [-0.011, 4.375, 10.069], [-1.512, 1.47, 10.645], [-1.445, 7.295, 10.715], [-4.636, 7.182, 10.894], [-0.143, 0.142, 11.004], [-2.925, 5.956, 10.991], [-2.995, 2.74, 11.052], [-7.651, 7.145, 11.047], [-6.063, 5.878, 11.08], [-6.082, 8.589, 11.031], [-2.885, 8.638, 11.116], [-0.15, 2.815, 11.096], [0.008, 5.978, 11.14], [-4.439, 7.285, 12.835], [-7.708, 7.204, 12.934], [-3.121, 8.638, 13.031], [-2.825, 5.804, 13.318], [-6.115, 8.808, 13.324], [-1.605, 7.742, 13.574], [-0.158, 3.031, 13.426], [0.4, 6.14, 13.668], [-4.135, 9.866, 13.873], [-5.899, 5.855, 14.002], [1.646, 4.41, 14.254], [-1.239, 4.749, 14.302], [-8.76, 5.99, 14.629], [-3.163, 3.195, 14.817], [-1.339, 1.772, 15.132], [-3.945, 5.325, 15.464], [-6.845, 7.122, 15.749], [1.214, 3.227, 16.234], [-1.794, 5.609, 16.33], [-4.718, 7.343, 16.461], [-4.564, 4.347, 17.613], [-1.512, 2.096, 17.612], [-7.489, 6.171, 17.78], [-2.238, 4.415, 18.355], [0.694, 2.454, 18.547], [-5.254, 6.387, 18.67], [-2.996, 6.589, 19.29], [-0.029, 4.564, 19.221], [-6.132, 8.522, 19.296], [-2.705, 3.771, 20.686], [0.289, 1.81, 21.001], [-5.726, 5.652, 20.978], [-0.421, 4.056, 21.566], [-6.396, 8.155, 21.609], [-3.343, 5.961, 21.528]]}, "structure_relaxed_in_r2scan": {"lattice_angstrom": [[3.038, 5.808, 0.0], [-9.115, 5.808, 0.0], [-0.179, 4.941, 39.915]], "species": ["Ca", "Ca", "Ca", "Ca", "N", "N", "Ca", "Ca", "Ca", "O", "N", "Ca", "O", "Ca", "O", "Ga", "O", "Ca", "Ga", "Ca", "O", "O", "O", "Ca", "O", "O", "O", "O", "Ga", "O", "O", "O", "Ga", "O", "Ga", "Ga", "Ga", "Ga", "Ga", "Ga", "O", "O", "O", "O", "O", "O", "O", "O", "Ga", "Ga", "Ga", "Ga", "Ga", "Ga", "Ga", "O", "O", "Ga", "O", "O", "O", "O", "O", "O", "O", "O", "O", "O", "O", "O", "O", "O", "Ga", "Ga", "Ga", "Ga", "Ga", "Ga", "Ga", "Ga", "O", "O", "O", "O", "O", "O", "O", "O", "Ga", "Ga", "Ga", "Ga", "Ga", "Ga", "Ga", "Ga", "O", "O", "O", "O", "O", "O", "O", "O", "O", "O", "O", "O", "O", "O", "O", "O", "Ga", "Ga", "Ga", "Ga", "Ga", "Ga", "Ga", "Ga", "O", "O", "O", "O", "O", "O", "O", "O", "Ga", "Ga", "Ga", "Ga", "Ga", "Ga", "Ga", "Ga", "O", "O", "O", "O", "O", "O", "O", "O", "O", "O", "O", "O", "O", "O", "O", "Ga", "Ga", "O", "Ga", "Ga", "Ga", "Ga", "Ga", "Ga", "O", "O", "O", "O", "O", "O", "O", "O", "Ga", "Ga", "Ga", "Ga", "Ga", "Ga", "Ga", "O", "O", "O", "Ga", "O", "O", "O", "O", "O", "O", "O", "Ga", "Ca", "Ca", "O", "Ca", "Ca", "O", "Ca", "O", "O", "Ca", "Ca", "N", "N", "N", "Ca", "Ca", "Ca", "Ca", "Ca", "Ca", "N", "N", "N", "Ca", "Ca", "Ca", "Ca", "Ca", "Ca", "N", "N", "N"], "cartesian_positions_angstrom": [[-3.764, 3.327, -17.831], [-6.962, 5.47, -17.859], [-0.88, 1.284, -17.691], [-3.602, 8.375, -16.155], [-2.729, 5.203, -16.801], [-5.839, 7.53, -16.598], [-0.682, 6.118, -16.198], [-6.397, 10.188, -16.038], [-4.826, 5.454, -15.812], [-4.219, 2.623, -15.624], [-0.982, 0.937, -15.295], [-1.907, 3.187, -15.166], [-7.216, 4.848, -15.54], [-7.682, 7.227, -15.134], [-1.064, 6.048, -13.83], [-1.402, 7.874, -13.85], [-4.969, 5.735, -13.588], [-1.907, 0.362, -13.183], [-4.831, 7.435, -13.008], [-6.968, 4.551, -13.283], [-3.209, 8.228, -13.595], [-5.948, 8.863, -13.018], [-3.003, 2.922, -13.029], [-2.848, 5.219, -12.717], [-4.313, 7.225, -11.159], [-1.525, 1.578, -11.081], [-4.457, 10.012, -11.009], [1.399, 4.42, -11.152], [-6.251, 8.965, -11.072], [-7.634, 7.516, -11.104], [-1.539, 7.346, -11.014], [-4.55, 4.164, -10.999], [-3.056, 2.808, -10.942], [-1.58, 4.251, -11.0], [-2.988, 8.661, -10.686], [-0.046, 2.952, -10.846], [1.538, 5.872, -9.969], [-7.57, 5.91, -10.103], [-4.56, 5.745, -9.99], [-1.504, 5.803, -9.936], [-6.091, 8.741, -9.039], [-6.08, 5.876, -8.999], [0.046, 0.068, -9.004], [-3.049, 5.849, -8.949], [-3.048, 2.868, -8.938], [0.019, 5.857, -8.943], [-3.039, 8.68, -8.831], [-0.019, 2.923, -8.928], [-4.626, 8.741, -7.886], [-4.527, 2.916, -7.824], [-7.58, 8.726, -7.92], [-1.537, 2.921, -7.869], [-6.065, 11.554, -7.045], [-6.086, 5.743, -7.041], [-3.045, 5.746, -7.017], [-4.565, 10.339, -6.983], [-1.526, 4.524, -6.974], [0.01, 5.716, -7.01], [-4.56, 4.535, -6.972], [1.537, 4.521, -7.006], [-4.582, 7.157, -6.881], [-7.59, 7.16, -6.891], [-1.51, 7.135, -6.856], [-1.513, 1.337, -6.877], [-3.043, 5.967, -5.038], [0.007, 5.961, -5.039], [-6.083, 5.964, -5.044], [0.001, 0.158, -5.045], [-3.038, 8.578, -4.931], [-3.038, 2.77, -4.931], [-6.076, 8.578, -4.931], [0.0, 2.77, -4.931], [-1.519, 7.369, -4.864], [-1.519, 1.561, -4.864], [-4.557, 7.369, -4.864], [-7.596, 7.369, -4.864], [-3.038, 4.38, -4.054], [0.0, 4.38, -4.054], [-6.076, 4.38, -4.054], [-6.076, 10.188, -4.054], [-1.519, 4.423, -3.02], [1.519, 4.423, -3.02], [-4.557, 4.423, -3.02], [-4.557, 10.231, -3.02], [-1.519, 7.234, -2.931], [-1.519, 1.426, -2.931], [-4.557, 7.234, -2.931], [-7.596, 7.234, -2.931], [0.0, 7.276, -1.897], [0.0, 1.469, -1.897], [-3.038, 7.276, -1.897], [-6.076, 7.276, -1.897], [-1.519, 4.288, -1.087], [1.519, 4.288, -1.087], [-4.557, 4.288, -1.087], [-4.557, 10.096, -1.087], [0.0, 3.079, -1.02], [-6.076, 8.886, -1.02], [-3.038, 3.079, -1.02], [-3.038, 8.886, -1.02], [0.0, 5.69, -0.913], [-6.076, 11.498, -0.913], [-3.038, 5.69, -0.913], [-6.076, 5.69, -0.913], [-1.519, 4.504, 0.913], [1.519, 4.504, 0.913], [-4.557, 4.504, 0.913], [-4.557, 10.312, 0.913], [-1.519, 7.116, 1.02], [-1.519, 1.308, 1.02], [-4.557, 7.116, 1.02], [-7.596, 7.116, 1.02], [0.0, 5.907, 1.087], [0.0, 0.099, 1.087], [-3.038, 5.907, 1.087], [-6.076, 5.907, 1.087], [-1.519, 2.918, 1.897], [1.519, 2.918, 1.897], [-4.557, 2.918, 1.897], [-4.557, 8.726, 1.897], [0.0, 2.961, 2.931], [-6.076, 8.769, 2.931], [-3.038, 2.961, 2.931], [-3.038, 8.769, 2.931], [0.0, 5.772, 3.02], [-6.076, 11.58, 3.02], [-3.038, 5.772, 3.02], [-6.076, 5.772, 3.02], [1.519, 5.814, 4.054], [-7.596, 5.814, 4.054], [-1.519, 5.814, 4.054], [-4.557, 5.814, 4.054], [0.0, 2.826, 4.864], [-6.076, 8.634, 4.864], [-3.038, 2.826, 4.864], [-3.038, 8.634, 4.864], [-7.596, 7.424, 4.931], [-4.557, 7.424, 4.931], [-1.519, 1.616, 4.931], [-1.519, 7.424, 4.931], [1.532, 4.224, 5.037], [-4.556, 10.036, 5.048], [-1.521, 4.225, 5.033], [-4.571, 4.234, 5.044], [-3.044, 3.064, 6.849], [0.013, 3.037, 6.864], [-3.043, 8.851, 6.881], [-6.082, 8.833, 6.9], [-0.002, 5.646, 6.914], [-3.039, 5.663, 6.973], [-6.068, 11.452, 6.98], [-1.516, 4.447, 7.024], [-4.565, 4.468, 7.032], [-6.085, 5.668, 7.028], [1.522, 4.438, 7.037], [-4.558, 10.247, 7.047], [-0.02, 7.26, 7.756], [0.054, 1.45, 7.849], [-3.055, 7.264, 7.863], [-6.098, 7.272, 7.944], [-1.536, 1.489, 8.782], [-1.498, 7.295, 8.865], [-4.543, 7.282, 8.956], [-1.492, 4.355, 8.964], [-4.54, 4.321, 8.977], [-7.616, 7.279, 8.997], [1.48, 4.344, 8.982], [-4.567, 10.111, 8.994], [-6.071, 4.376, 9.989], [-3.009, 4.348, 9.995], [-6.106, 10.138, 10.011], [-0.009, 4.368, 10.055], [-1.51, 1.466, 10.638], [-1.442, 7.306, 10.77], [-4.628, 7.184, 10.884], [-0.127, 0.138, 10.931], [-2.944, 5.966, 10.945], [-2.985, 2.749, 10.984], [-7.654, 7.133, 11.049], [-6.069, 5.893, 11.007], [-6.085, 8.576, 11.003], [-2.946, 8.637, 11.071], [-0.116, 2.796, 11.057], [0.018, 5.969, 11.103], [-4.437, 7.247, 12.825], [-7.711, 7.169, 12.918], [-3.125, 8.609, 13.021], [-2.824, 5.729, 13.292], [-6.117, 8.754, 13.342], [-1.566, 7.687, 13.362], [-0.17, 3.013, 13.434], [0.432, 6.108, 13.64], [-4.137, 9.826, 13.883], [-5.873, 5.8, 14.038], [1.672, 4.388, 14.237], [-1.206, 4.745, 14.275], [-8.741, 5.982, 14.655], [-3.262, 3.083, 14.851], [-1.342, 1.755, 15.11], [-3.93, 5.269, 15.423], [-6.798, 7.136, 15.708], [1.281, 3.241, 16.228], [-1.769, 5.516, 16.295], [-4.656, 7.335, 16.424], [-4.52, 4.359, 17.633], [-1.448, 2.114, 17.603], [-7.405, 6.241, 17.789], [-2.188, 4.408, 18.359], [0.775, 2.503, 18.504], [-5.176, 6.435, 18.626], [-2.927, 6.597, 19.276], [0.031, 4.581, 19.225], [-6.055, 8.561, 19.304], [-2.602, 3.794, 20.765], [0.394, 1.883, 21.091], [-5.621, 5.715, 21.042], [-0.303, 4.135, 21.546], [-6.279, 8.235, 21.594], [-3.25, 6.002, 21.498]]}}, {"contact_face": "(01-12)", "contact_strains_percent": [3.1, -6.0], "area_angstrom2": 70.6, "formula": "Ca31Ga70N12O112", "electron_barrier_eV": 0.19, "hole_barrier_eV": 3.99, "interface_energy_J_per_m2": -2.88, "rough_electron_barriers_at_the_semiconductors_upper_and_lower_faces_from_the_field_in_its_middle_eV": [0.87, -0.48], "k_mesh": [4, 4, 1], "largest_force_eV_per_angstrom": 0.124, "relaxation_settled": true, "thickest_mixed_layer_angstrom": 3.6, "contact_atoms": 43, "contact_atoms_over_3.6_angstrom_from_the_semiconductors": 17, "structure_from_the_learned_potential": {"lattice_angstrom": [[3.038, 5.808, 0.0], [-9.115, 5.808, 0.0], [2.026, -2.931, 41.506]], "species": ["Ca", "Ca", "Ca", "Ca", "Ca", "Ca", "N", "N", "N", "O", "Ca", "Ca", "Ca", "O", "Ga", "Ca", "Ca", "O", "O", "O", "O", "Ga", "Ga", "Ca", "O", "Ga", "Ca", "O", "O", "O", "O", "O", "O", "O", "O", "Ga", "O", "Ga", "Ga", "Ga", "Ga", "Ga", "Ga", "Ga", "O", "O", "O", "O", "O", "O", "O", "O", "Ga", "Ga", "Ga", "Ga", "Ga", "O", "Ga", "Ga", "Ga", "O", "O", "O", "O", "O", "O", "O", "O", "O", "O", "O", "O", "O", "O", "O", "Ga", "Ga", "Ga", "Ga", "Ga", "Ga", "Ga", "Ga", "O", "O", "O", "O", "O", "O", "O", "O", "Ga", "Ga", "Ga", "Ga", "Ga", "Ga", "Ga", "Ga", "O", "O", "O", "O", "O", "O", "O", "O", "O", "O", "O", "O", "O", "O", "O", "O", "Ga", "Ga", "Ga", "Ga", "Ga", "Ga", "Ga", "Ga", "O", "O", "O", "O", "O", "O", "O", "O", "Ga", "Ga", "Ga", "Ga", "Ga", "Ga", "Ga", "Ga", "O", "O", "O", "O", "O", "O", "O", "O", "O", "O", "O", "O", "O", "O", "O", "O", "Ga", "Ga", "Ga", "Ga", "Ga", "Ga", "Ga", "Ga", "O", "O", "O", "O", "O", "O", "O", "O", "Ga", "Ga", "Ga", "Ga", "O", "Ga", "O", "Ga", "Ga", "O", "O", "Ga", "O", "O", "O", "O", "O", "O", "Ca", "O", "O", "Ga", "Ca", "Ca", "O", "Ca", "Ga", "O", "Ca", "Ca", "O", "O", "N", "N", "N", "Ca", "Ca", "Ca", "Ca", "Ca", "Ca", "N", "N", "N", "Ca", "Ca", "Ca", "Ca", "Ca", "Ca", "N", "N", "N"], "cartesian_positions_angstrom": [[-6.635, 9.294, -19.326], [-3.574, 7.28, -19.235], [-0.581, 5.36, -19.262], [-6.841, 4.512, -18.172], [-3.813, 2.555, -18.061], [-0.843, 0.69, -18.01], [-6.035, 10.203, -17.17], [-0.029, 6.239, -17.088], [-2.992, 8.324, -17.04], [-6.289, 6.056, -16.658], [-5.227, 7.986, -16.179], [0.834, 3.963, -16.178], [-2.193, 6.297, -16.104], [0.008, 1.649, -16.07], [-8.115, 5.702, -15.774], [-5.51, 4.414, -15.202], [0.957, 7.022, -14.984], [-4.376, 6.244, -14.25], [1.478, 4.938, -14.14], [-1.34, 6.177, -14.011], [-3.332, 3.036, -14.011], [-1.466, 7.747, -13.164], [-4.644, 7.585, -13.086], [-2.842, 4.894, -13.015], [-3.097, 8.692, -13.008], [0.943, 3.699, -12.953], [-5.594, 10.991, -12.911], [-6.116, 8.674, -12.915], [1.856, 4.473, -11.233], [-1.458, 7.446, -11.19], [-4.529, 7.336, -11.162], [-1.642, 1.599, -11.103], [-4.463, 4.241, -11.097], [-1.697, 4.273, -11.09], [-7.635, 7.293, -11.021], [-0.1, 2.69, -10.989], [-4.525, 10.071, -11.004], [-3.025, 8.902, -10.936], [-6.149, 8.662, -10.905], [-3.019, 2.907, -10.653], [-1.519, 5.82, -10.066], [-4.53, 5.804, -10.039], [1.52, 5.847, -10.044], [-7.592, 5.792, -9.913], [-0.012, 5.871, -9.069], [-0.024, 2.941, -9.059], [-3.019, 5.906, -9.037], [-3.015, 8.693, -9.017], [-6.018, 5.849, -9.014], [-6.084, 8.684, -9.016], [-0.035, 0.09, -8.987], [-3.052, 2.887, -8.83], [1.499, 2.91, -7.943], [-4.557, 8.717, -7.935], [-1.47, 2.923, -7.847], [-4.609, 2.924, -7.818], [0.008, 5.753, -7.047], [-4.55, 10.345, -7.115], [-3.038, 5.753, -7.038], [-6.075, 5.766, -7.036], [-6.084, 11.538, -7.036], [1.503, 4.521, -7.086], [-1.505, 4.554, -7.056], [-4.562, 4.554, -7.032], [-7.595, 7.154, -6.957], [-4.549, 7.161, -6.939], [-1.512, 1.335, -6.923], [-1.532, 7.137, -6.914], [-3.044, 5.956, -5.088], [0.007, 5.955, -5.094], [-6.085, 5.959, -5.094], [0.009, 0.141, -5.098], [-3.038, 8.578, -4.931], [-3.038, 2.77, -4.931], [-6.076, 8.578, -4.931], [0.0, 2.77, -4.931], [-1.519, 7.369, -4.864], [-1.519, 1.561, -4.864], [-4.557, 7.369, -4.864], [-7.596, 7.369, -4.864], [-3.038, 4.38, -4.054], [0.0, 4.38, -4.054], [-6.076, 4.38, -4.054], [-6.076, 10.188, -4.054], [-1.519, 4.423, -3.02], [1.519, 4.423, -3.02], [-4.557, 4.423, -3.02], [-4.557, 10.231, -3.02], [-1.519, 7.234, -2.931], [-1.519, 1.426, -2.931], [-4.557, 7.234, -2.931], [-7.596, 7.234, -2.931], [0.0, 7.276, -1.897], [0.0, 1.469, -1.897], [-3.038, 7.276, -1.897], [-6.076, 7.276, -1.897], [-1.519, 4.288, -1.087], [1.519, 4.288, -1.087], [-4.557, 4.288, -1.087], [-4.557, 10.096, -1.087], [0.0, 3.079, -1.02], [-6.076, 8.886, -1.02], [-3.038, 3.079, -1.02], [-3.038, 8.886, -1.02], [0.0, 5.69, -0.913], [-6.076, 11.498, -0.913], [-3.038, 5.69, -0.913], [-6.076, 5.69, -0.913], [-1.519, 4.504, 0.913], [1.519, 4.504, 0.913], [-4.557, 4.504, 0.913], [-4.557, 10.312, 0.913], [-1.519, 7.116, 1.02], [-1.519, 1.308, 1.02], [-4.557, 7.116, 1.02], [-7.596, 7.116, 1.02], [0.0, 5.907, 1.087], [0.0, 0.099, 1.087], [-3.038, 5.907, 1.087], [-6.076, 5.907, 1.087], [-1.519, 2.918, 1.897], [1.519, 2.918, 1.897], [-4.557, 2.918, 1.897], [-4.557, 8.726, 1.897], [0.0, 2.961, 2.931], [-6.076, 8.769, 2.931], [-3.038, 2.961, 2.931], [-3.038, 8.769, 2.931], [0.0, 5.772, 3.02], [-6.076, 11.58, 3.02], [-3.038, 5.772, 3.02], [-6.076, 5.772, 3.02], [1.519, 5.814, 4.054], [-7.596, 5.814, 4.054], [-1.519, 5.814, 4.054], [-4.557, 5.814, 4.054], [0.0, 2.826, 4.864], [-6.076, 8.634, 4.864], [-3.038, 2.826, 4.864], [-3.038, 8.634, 4.864], [-7.596, 7.424, 4.931], [-4.557, 7.424, 4.931], [-1.519, 1.616, 4.931], [-1.519, 7.424, 4.931], [1.519, 4.238, 5.052], [-4.554, 10.043, 5.055], [-1.519, 4.24, 5.058], [-4.56, 4.237, 5.06], [0.012, 3.049, 6.872], [-3.048, 3.051, 6.88], [-6.068, 8.843, 6.878], [-3.048, 8.851, 6.89], [-6.065, 11.47, 6.979], [-6.085, 5.676, 7.011], [-3.052, 5.679, 7.016], [0.005, 5.67, 7.037], [-1.531, 4.472, 7.012], [1.531, 4.456, 7.013], [-4.571, 4.462, 7.037], [-4.553, 10.254, 7.04], [0.029, 1.461, 7.843], [-0.003, 7.296, 7.896], [-6.071, 7.284, 7.899], [-3.058, 7.285, 7.907], [-1.478, 1.552, 8.899], [1.564, 4.262, 8.938], [-1.54, 4.3, 8.935], [-1.533, 7.342, 8.949], [-7.599, 7.305, 8.95], [-4.571, 7.307, 8.984], [-4.589, 4.325, 8.978], [-4.559, 10.108, 8.987], [0.012, 4.318, 9.854], [-3.052, 4.363, 9.965], [-6.069, 10.145, 10.026], [-6.091, 4.326, 10.016], [0.05, 5.949, 10.712], [-1.517, 1.471, 10.818], [0.01, 0.162, 10.907], [-1.499, 7.358, 10.894], [-7.572, 7.213, 10.898], [-2.988, 2.827, 11.001], [-3.081, 5.942, 10.937], [-4.588, 7.31, 10.95], [-6.123, 8.589, 11.057], [-6.124, 5.872, 11.051], [-3.044, 8.644, 11.143], [0.029, 2.932, 11.175], [-1.354, 7.043, 12.766], [-1.411, 1.279, 12.823], [0.16, 5.382, 12.787], [-4.72, 7.183, 12.918], [-7.707, 7.224, 12.991], [-0.074, 2.622, 13.181], [-2.981, 5.427, 13.175], [-6.219, 5.519, 13.405], [-1.322, 3.958, 13.687], [-2.93, 8.312, 13.78], [-6.047, 8.324, 13.859], [1.446, 3.824, 14.072], [2.888, 5.724, 14.181], [-2.926, 2.331, 14.175], [-4.773, 9.774, 14.329], [-4.5, 4.175, 14.413], [-2.357, 6.533, 15.391], [-6.072, 7.261, 15.474], [-0.982, 1.634, 15.753], [-1.285, 4.602, 15.917], [-4.433, 5.856, 16.095], [1.157, 2.484, 16.096], [-4.93, 9.006, 16.655], [-1.728, 7.548, 17.228], [1.539, 5.996, 17.457], [-0.727, 5.572, 18.204], [-3.913, 7.363, 18.246], [-6.935, 9.469, 18.079], [0.03, 3.563, 19.12], [-2.982, 5.404, 19.161], [-6.106, 7.366, 19.029], [-0.211, 6.534, 20.338], [-3.311, 8.446, 20.207], [-6.254, 10.349, 20.252], [-2.42, 6.35, 21.252], [-5.49, 8.336, 21.226], [0.633, 4.496, 21.307]]}, "structure_relaxed_in_r2scan": {"lattice_angstrom": [[3.038, 5.808, 0.0], [-9.115, 5.808, 0.0], [2.295, -2.997, 41.536]], "species": ["Ca", "Ca", "Ca", "Ca", "Ca", "Ca", "N", "N", "N", "O", "Ca", "Ca", "Ca", "O", "Ga", "Ca", "Ca", "O", "O", "O", "O", "Ga", "Ga", "Ca", "O", "Ga", "Ca", "O", "O", "O", "O", "O", "O", "O", "O", "Ga", "O", "Ga", "Ga", "Ga", "Ga", "Ga", "Ga", "Ga", "O", "O", "O", "O", "O", "O", "O", "O", "Ga", "Ga", "Ga", "Ga", "Ga", "O", "Ga", "Ga", "Ga", "O", "O", "O", "O", "O", "O", "O", "O", "O", "O", "O", "O", "O", "O", "O", "Ga", "Ga", "Ga", "Ga", "Ga", "Ga", "Ga", "Ga", "O", "O", "O", "O", "O", "O", "O", "O", "Ga", "Ga", "Ga", "Ga", "Ga", "Ga", "Ga", "Ga", "O", "O", "O", "O", "O", "O", "O", "O", "O", "O", "O", "O", "O", "O", "O", "O", "Ga", "Ga", "Ga", "Ga", "Ga", "Ga", "Ga", "Ga", "O", "O", "O", "O", "O", "O", "O", "O", "Ga", "Ga", "Ga", "Ga", "Ga", "Ga", "Ga", "Ga", "O", "O", "O", "O", "O", "O", "O", "O", "O", "O", "O", "O", "O", "O", "O", "O", "Ga", "Ga", "Ga", "Ga", "Ga", "Ga", "Ga", "Ga", "O", "O", "O", "O", "O", "O", "O", "O", "Ga", "Ga", "Ga", "Ga", "O", "Ga", "O", "Ga", "Ga", "O", "O", "Ga", "O", "O", "O", "O", "O", "O", "Ca", "O", "O", "Ga", "Ca", "Ca", "O", "Ca", "Ga", "O", "Ca", "Ca", "O", "O", "N", "N", "N", "Ca", "Ca", "Ca", "Ca", "Ca", "Ca", "N", "N", "N", "Ca", "Ca", "Ca", "Ca", "Ca", "Ca", "N", "N", "N"], "cartesian_positions_angstrom": [[-6.636, 9.497, -19.224], [-3.621, 7.495, -19.147], [-0.636, 5.57, -19.188], [-6.852, 4.706, -18.041], [-3.883, 2.725, -17.958], [-0.852, 0.88, -17.977], [-6.053, 10.414, -17.093], [-0.054, 6.429, -17.052], [-3.081, 8.468, -17.01], [-6.351, 6.217, -16.458], [-5.285, 8.174, -16.047], [0.763, 4.182, -16.232], [-2.26, 6.548, -15.93], [0.005, 1.88, -16.08], [-8.182, 5.936, -15.669], [-5.444, 4.599, -14.951], [0.894, 7.212, -14.992], [-4.246, 6.484, -14.212], [1.366, 4.879, -14.152], [-1.169, 6.62, -13.989], [-3.406, 3.554, -14.386], [-1.101, 8.184, -13.029], [-4.522, 7.772, -12.998], [-2.56, 5.196, -12.969], [-2.99, 8.87, -12.924], [0.987, 3.301, -13.265], [-5.931, 11.135, -12.821], [-6.074, 8.795, -12.926], [1.575, 4.259, -10.984], [-2.081, 7.078, -11.181], [-4.682, 7.449, -11.087], [-1.335, 1.472, -11.044], [-4.568, 4.39, -11.004], [-1.447, 4.197, -11.014], [-7.586, 7.38, -10.907], [0.037, 2.84, -10.847], [-4.616, 10.116, -10.945], [-2.974, 8.918, -10.915], [-6.13, 8.719, -10.815], [-2.872, 2.82, -10.99], [-1.578, 5.785, -9.994], [-4.55, 5.905, -10.003], [1.52, 5.806, -9.948], [-7.578, 5.836, -9.889], [-0.037, 5.871, -9.001], [0.013, 2.912, -8.91], [-3.07, 5.835, -8.923], [-3.04, 8.72, -8.966], [-6.04, 5.899, -8.922], [-6.072, 8.711, -8.88], [-0.01, 0.04, -8.907], [-3.025, 2.842, -9.022], [1.518, 2.918, -7.838], [-4.534, 8.729, -7.865], [-1.532, 2.914, -7.902], [-4.538, 2.915, -7.937], [-0.018, 5.748, -7.038], [-4.544, 10.332, -6.969], [-3.046, 5.724, -7.019], [-6.056, 5.722, -7.01], [-6.082, 11.536, -7.002], [1.499, 4.532, -6.97], [-1.527, 4.516, -7.002], [-4.55, 4.487, -6.975], [-7.599, 7.142, -6.859], [-4.545, 7.151, -6.867], [-1.536, 1.348, -6.886], [-1.51, 7.157, -6.9], [-3.032, 5.961, -5.049], [-0.01, 5.963, -5.049], [-6.069, 5.962, -5.044], [-0.006, 0.155, -5.042], [-3.038, 8.578, -4.931], [-3.038, 2.77, -4.931], [-6.076, 8.578, -4.931], [0.0, 2.77, -4.931], [-1.519, 7.369, -4.864], [-1.519, 1.561, -4.864], [-4.557, 7.369, -4.864], [-7.596, 7.369, -4.864], [-3.038, 4.38, -4.054], [0.0, 4.38, -4.054], [-6.076, 4.38, -4.054], [-6.076, 10.188, -4.054], [-1.519, 4.423, -3.02], [1.519, 4.423, -3.02], [-4.557, 4.423, -3.02], [-4.557, 10.231, -3.02], [-1.519, 7.234, -2.931], [-1.519, 1.426, -2.931], [-4.557, 7.234, -2.931], [-7.596, 7.234, -2.931], [0.0, 7.276, -1.897], [0.0, 1.469, -1.897], [-3.038, 7.276, -1.897], [-6.076, 7.276, -1.897], [-1.519, 4.288, -1.087], [1.519, 4.288, -1.087], [-4.557, 4.288, -1.087], [-4.557, 10.096, -1.087], [0.0, 3.079, -1.02], [-6.076, 8.886, -1.02], [-3.038, 3.079, -1.02], [-3.038, 8.886, -1.02], [0.0, 5.69, -0.913], [-6.076, 11.498, -0.913], [-3.038, 5.69, -0.913], [-6.076, 5.69, -0.913], [-1.519, 4.504, 0.913], [1.519, 4.504, 0.913], [-4.557, 4.504, 0.913], [-4.557, 10.312, 0.913], [-1.519, 7.116, 1.02], [-1.519, 1.308, 1.02], [-4.557, 7.116, 1.02], [-7.596, 7.116, 1.02], [0.0, 5.907, 1.087], [0.0, 0.099, 1.087], [-3.038, 5.907, 1.087], [-6.076, 5.907, 1.087], [-1.519, 2.918, 1.897], [1.519, 2.918, 1.897], [-4.557, 2.918, 1.897], [-4.557, 8.726, 1.897], [0.0, 2.961, 2.931], [-6.076, 8.769, 2.931], [-3.038, 2.961, 2.931], [-3.038, 8.769, 2.931], [0.0, 5.772, 3.02], [-6.076, 11.58, 3.02], [-3.038, 5.772, 3.02], [-6.076, 5.772, 3.02], [1.519, 5.814, 4.054], [-7.596, 5.814, 4.054], [-1.519, 5.814, 4.054], [-4.557, 5.814, 4.054], [0.0, 2.826, 4.864], [-6.076, 8.634, 4.864], [-3.038, 2.826, 4.864], [-3.038, 8.634, 4.864], [-7.596, 7.424, 4.931], [-4.557, 7.424, 4.931], [-1.519, 1.616, 4.931], [-1.519, 7.424, 4.931], [1.517, 4.23, 5.023], [-4.552, 10.035, 5.025], [-1.523, 4.231, 5.028], [-4.56, 4.228, 5.031], [0.006, 3.053, 6.852], [-3.053, 3.044, 6.863], [-6.065, 8.849, 6.851], [-3.047, 8.848, 6.867], [-6.062, 11.484, 6.93], [-6.081, 5.68, 6.966], [-3.061, 5.681, 6.969], [0.002, 5.675, 6.99], [-1.536, 4.474, 7.002], [1.537, 4.466, 7.004], [-4.574, 4.457, 7.039], [-4.552, 10.263, 7.034], [0.011, 1.46, 7.85], [0.006, 7.281, 7.905], [-6.08, 7.281, 7.888], [-3.058, 7.275, 7.898], [-1.487, 1.518, 8.905], [1.588, 4.309, 8.907], [-1.555, 4.323, 8.899], [-1.533, 7.32, 8.926], [-7.603, 7.307, 8.914], [-4.574, 7.298, 8.949], [-4.602, 4.328, 8.967], [-4.551, 10.129, 8.958], [0.013, 4.312, 9.812], [-3.056, 4.332, 9.956], [-6.053, 10.201, 10.014], [-6.102, 4.348, 10.028], [0.072, 5.914, 10.724], [-1.486, 1.489, 10.898], [0.063, 0.178, 10.956], [-1.489, 7.301, 10.882], [-7.623, 7.362, 10.895], [-3.004, 2.794, 10.981], [-3.099, 5.917, 10.906], [-4.592, 7.295, 10.926], [-6.098, 8.61, 10.985], [-6.175, 5.919, 11.037], [-3.047, 8.627, 11.105], [0.002, 2.878, 11.006], [-1.378, 6.952, 12.726], [-1.46, 1.156, 12.863], [0.108, 5.184, 12.8], [-4.697, 7.095, 12.877], [-7.665, 7.649, 13.128], [-0.3, 2.368, 13.823], [-3.009, 5.374, 13.191], [-6.286, 5.473, 13.354], [-1.416, 3.852, 13.679], [-2.946, 8.252, 13.789], [-5.892, 8.171, 13.907], [1.043, 4.545, 15.177], [2.758, 5.548, 14.259], [-3.097, 2.237, 14.158], [-4.836, 9.74, 14.133], [-4.6, 4.177, 14.332], [-2.302, 6.553, 15.364], [-5.925, 7.311, 15.555], [-0.722, 1.707, 15.584], [-1.144, 4.574, 15.923], [-4.358, 5.829, 16.154], [1.324, 2.5, 16.354], [-4.788, 8.996, 16.838], [-1.653, 7.52, 17.267], [1.555, 5.844, 17.15], [-0.591, 5.601, 18.252], [-3.774, 7.383, 18.322], [-6.746, 9.452, 18.247], [0.219, 3.659, 19.284], [-2.806, 5.443, 19.279], [-5.917, 7.393, 19.251], [0.015, 6.648, 20.353], [-3.096, 8.536, 20.256], [-6.045, 10.468, 20.297], [-2.186, 6.499, 21.326], [-5.253, 8.447, 21.337], [0.848, 4.625, 21.4]]}}], "notes_on_the_results": {"notes": ["in cells 1 and 2 one or more of the contact's atoms have at least four O neighbours, as in their oxide, which the mixed layer's thickness can miss; the barrier is that of this reacted interface", "in cells 1 and 2 the two interfaces together hold much more O than the semiconductor's formula gives, as the search could add and remove atoms; a real contact with less O to draw on could have another barrier", "at electron barriers under 0.31 eV the Fermi level is inside r²SCAN's own conduction band, whose electrons may hold the barrier up", "in all of its cells the two crystals have mixed, so the interface isn't abrupt: the barrier there is that of the mixed layer found, and not of the contact's own crystal and face, and the interface energy includes the heat of that reaction, as far as this thin cell and short search let it go", "the search could add or remove atoms at the chemical potentials given, as if from a reservoir, and the interface energy includes what that gained; had the two crystals been their only source, with pure elements left over, the same cells would give −0.82 J/m², or less if those elements reacted in turn", "in cells 1 and 2 the thin contact has sheared, changed its structure or lost its order, as most atoms in its middle have left its crystal's sites, and the interface energy includes what that gained", "the valence edge is the highest level on the k-mesh, without spin–orbit coupling, so the gap and the hole barrier may be a little over this method's converged values"]}, "run_times": ["structure search with the learned potential PET-MAD, 2 runs (219 to 225 atoms): 1,186 to 1,234 s each on 16 vCPUs (AMD EPYC).", "r²SCAN relaxation, 2 runs (219 to 225 atoms): 526 to 823 s each on 16 vCPUs (AMD EPYC).", "r²SCAN single point (219 atoms): 732 s on 60 vCPUs (Intel Xeon).", "r²SCAN single point (225 atoms): 264 s on 60 vCPUs (AMD EPYC)."]}